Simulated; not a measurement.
{"formula": "Y2Ir4ZnGe3", "space_group": "P-4m2", "property": "Bader charges", "method": {"name": "r²SCAN, with Bader's analysis of the density", "program": "our DFT code", "known_error": "In our tests on over 100 crystals, our DFT code's and VASP's mean charges of an element differed by 0.01 e in the median, and by about 0.3 e at most, in perchlorates, where our DFT code's match a calculation with all the electrons."}, "notes": ["Sites are numbered by element in the order of the structure's list, and are given only where an element's atoms differ by 0.05 e or more.", "A Bader charge is not an oxidation state: in a salt it's usually smaller, and in an alloy it also counts how the atoms share the space.", "Our own script averages the atoms' charges, and gives any maximum of the density on a bond between two like atoms of a non-metal or metalloid to those atoms.", "Electrons between the atoms, as in an electride, count as an atom's unless the density has a maximum there.", "The values leave out spin–orbit coupling."], "values": {"mean_charges_e": {"Y": 1.85, "Ir": -1.22, "Zn": 0.35, "Ge": 0.27}, "charges_of_unlike_sites_e": {"Ir1": -0.93, "Ir2": -0.94, "Ir3": -1.49, "Ge1": 0.23, "Ge2": 0.29}, "mean_basin_volumes_Å3": {"Y": 15.0, "Ir": 22.6, "Zn": 12.5, "Ge": 14.5}}, "structure": {"cell": {"a": 4.143, "c": 10.28}, "sites": [["Y", "2g", 0, 0.5, 0.2494], ["Ir", "1a", 0, 0, 0], ["Ir", "1b", 0.5, 0.5, 0], ["Ir", "2g", 0, 0.5, 0.6356], ["Zn", "1c", 0.5, 0.5, 0.5], ["Ge", "1d", 0, 0, 0.5], ["Ge", "2g", 0, 0.5, 0.8689]], "relaxed_in": "r²SCAN", "starting_structure": "a calculated one from the Alexandria database"}, "ground_state": {"method": "r²SCAN", "program": "our DFT code", "energy_above_hull_meV_per_atom": 47, "magnetic_order": "none"}, "run_times": {"this_property": ["Our DFT code, r²SCAN single point with Bader charges (10 atoms, 486 k-points): 52 s on 4 vCPUs (AMD EPYC)."]}}